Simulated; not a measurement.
{"formula": "La3Fe2Sn7", "space_group": "Cmmm", "property": "electric field gradients and quadrupole couplings", "method": {"name": "r²SCAN", "program": "dft", "known_error": "In our tests on 74 crystals, none a known magnet or with a U, 83 quadrupole couplings lay typically 10% from the measured ones, but small ones can be far off, and in four salts with nearly degenerate d orbitals Fe's Mössbauer splittings were mostly 1.6 to 3 times too large."}, "notes": ["The gradients are for atoms at rest. Vzz is the tensor's principal value of largest size. A coupling is the size of eQVzz/h, for the isotope's tabulated quadrupole moment Q (Stone, IAEA, INDC(NDS)-0833, 2021). A site's number counts its element's sites in the structure's order.", "Spin–orbit coupling is left out, which can move the gradients at and beside Sn. In our tests it moved some heavy elements' by next to nothing, and Bi's in Bi₂Se₃ by over half.", "The gradients are those of the magnetic state, whose order, uneven filling of the orbitals or slight distortion can give a site a gradient or an asymmetry that the structure's symmetry forbids. Where it makes a site's atoms differ, the largest is given. An NQR line leaves out the hyperfine field of that order, which would split it.", "The remaining notes are on the crystal's structure and ground state.", "r²SCAN puts the magnetic metals Cr, Fe and Co too low in energy beside many of their compounds, so one that has been made can seem unstable, most of all where that element is among its competing phases.", "r²SCAN can give a metal moments that are too large, or that the real one lacks, and can choose the wrong order."], "caution": "Some of these results are doubtful; see the notes after them.", "values": {"sites": {"La1": {"Vzz_1e21_V_per_m2": -2.65, "asymmetry": 0.34, "Vzz_axis": "along b (towards a neighbouring Fe)", "isotope": "139La", "quadrupole_coupling_size_MHz": 13.2, "highest_NQR_line_MHz": 2.8}, "La2": {"Vzz_1e21_V_per_m2": -1.32, "asymmetry": 0.41, "Vzz_axis": "along a", "isotope": "139La", "quadrupole_coupling_size_MHz": 6.58, "highest_NQR_line_MHz": 1.39}, "Fe": {"Vzz_1e21_V_per_m2": 2.76, "asymmetry": 0.5}, "Sn1": {"Vzz_1e21_V_per_m2": 23.0, "asymmetry": 0.16}, "Sn2": {"Vzz_1e21_V_per_m2": 14.5, "asymmetry": 0.21}, "Sn3": {"Vzz_1e21_V_per_m2": 22.8, "asymmetry": 0.15}, "Sn4": {"Vzz_1e21_V_per_m2": 20.9, "asymmetry": 0.29}}}, "structure": {"cell": {"a": 4.692, "b": 27.876, "c": 4.701}, "sites": [["La", "2a", 0, 0, 0], ["La", "4j", 0, 0.3163, 0.5], ["Fe", "4i", 0, 0.1274, 0], ["Sn", "2c", 0.5, 0, 0.5], ["Sn", "4i", 0, 0.2187, 0], ["Sn", "4i", 0, 0.4112, 0], ["Sn", "4j", 0, 0.089, 0.5]], "relaxed_in": "r²SCAN", "starting_structure": "a calculated one from the Alexandria database"}, "ground_state": {"method": "r²SCAN", "program": "dft", "energy_above_hull_meV_per_atom": 74, "magnetic_order": "antiferromagnetic"}, "notes_on_the_results": {"notes": ["At Fe, Sn1, Sn2, Sn3 and Sn4, a coarser mesh of k-points may change the gradient by up to a quarter, or by 0.04 × 10²¹ V/m² where it is small.", "The remaining notes are on the crystal's structure and ground state.", "In its magnetic order, a distortion shifts atoms by up to 0.02 Å, which is averaged out in the structure that is given."]}, "run_times": {"this_property": ["r²SCAN single point with electric field gradients, 2 runs (24 atoms, spin-polarised): 2.0 min (168 k-points) and 5.7 min (336 k-points) on 16 vCPUs (AMD EPYC)."]}}